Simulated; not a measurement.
{"formula": "LaCuTe2", "space_group": "P2_1/c", "property": "effective masses", "method": {"name": "r²SCAN+rVV10 without spin–orbit coupling or phonons, as the bare bands' conductivity masses, averaged over each edge's carriers at 300 K", "program": "The DFT code and BoltzTraP2 26.3.1", "known_error": "In our tests against HSE06 with spin–orbit coupling, r²SCAN's mean masses were 8% off for the electrons of 12 semiconductors and 13% off for the holes of nine, which were mostly too light."}, "notes": ["A carrier's mass is the harmonic mean over directions.", "The distance to the next band is the least at one k-point, among the states within 0.1 eV of the edge.", "Spin–orbit coupling on its heavy atoms can change the masses markedly.", "Coordinates of k are in the reciprocal axes of the conventional cell.", "The remaining notes are on the crystal's structure and ground state.", "r²SCAN+rVV10 puts Cu's and Ag's filled d levels too high, so such a compound's gap is typically 0.6 to 1.1 eV too narrow, and can close.", "With spin–orbit coupling a gap in r²SCAN+rVV10 is usually too narrow, so it needn't be nearer the real one than the gap without."], "structure": {"cell": {"a": 7.117, "b": 7.858, "c": 8.67, "beta": 108.22}, "sites": [["La", "4e", 0.2224, 0.2056, 0.0545], ["Cu", "4e", 0.2535, 0.7469, 0.3244], ["Te", "4e", 0.0089, 0.004, 0.2811], ["Te", "4e", 0.4386, 0.6911, 0.6214]], "relaxed_in": "r²SCAN+rVV10", "starting_structure": "a calculated one from the Alexandria database"}, "values": {"electron_mass_mₑ": 0.34, "electron_masses_by_direction_mₑ": {"at 7° from a": 0.22, "along b": 0.41, "at 7° from the normal to the ab plane": 0.56}, "electron_density_of_states_mass_mₑ": 0.34, "effective_density_of_conduction_states_at_300_K_per_cm3": 4.9e+18, "conduction_bottom_at": "zone-boundary point k = (0.5, 0, 0)", "distance_to_the_next_conduction_band_eV": 0.93, "hole_mass_mₑ": 0.68, "hole_masses_by_direction_mₑ": {"at 10° from [10−1]": 0.59, "along b": 0.65, "at 2° from [101]": 0.84}, "hole_density_of_states_mass_mₑ": 0.75, "effective_density_of_valence_states_at_300_K_per_cm3": 1.6e+19, "valence_top_at": "Γ", "distance_to_the_next_valence_band_eV": 0.0}, "ground_state": {"method": "r²SCAN+rVV10", "program": "dft", "energy_above_hull_meV_per_atom": 102, "magnetic_order": "none"}, "notes_on_the_results": {"notes": ["The remaining notes are on the crystal's structure and ground state.", "Another structure of this formula, one built by analogy with a form of LaCuSe₂, in space group P2_1/c too but with its atoms arranged differently, lies 56 meV per atom below the crystal."]}, "run_times": {"this_property": ["r²SCAN+rVV10 single point with band energies, 6 runs (16 atoms, 48 k-points): from 15 s (bands at 40 k-points) to 53 s (bands at 320 k-points) on 16 vCPUs (AMD EPYC), summing to 3.8 min.", "BoltzTraP2, band interpolation and Boltzmann transport (16 atoms, 4 bands, 753 irreducible k-points): 23 s on 4 vCPUs (AMD EPYC).", "Together these used 63 vCPU-minutes."]}}